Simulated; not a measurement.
{"property": "how strain changes a hop's barrier", "host": "wurtzite AlN", "formula": "AlN", "defect": "O on a site of N paired with a vacancy of N", "symbol": "O_N–v_N", "method": "Plane-wave PAW DFT, in a supercell of 160 sites with one k-point away from Γ, Gaussian smearing of 0.01 eV and no symmetry, at 0 K and without vibrations, dispersion or spin–orbit coupling. The starts are the lowest form and the highest saddle of the lowest path for long-range travel that a search with elastic bands had found in r²SCAN, without strain and with an older build. That path keeps the vacancy within 4.4 Å of the guest. r²SCAN relaxed the atoms to 0.005 eV/Å without strain, and to 0.01 at each strain of the series. The saddle, to twice those forces, came from a minimum-mode search that tested its curvature and order once but not its ends, and was mostly followed by relaxations across that mode and our own Newton steps along it. HSE06, PBEsol and DD-r²SCAN each moved the atoms again, without strain. Each method has its own lattice and elastic constants, and its cutoff's middle is 570 eV in r²SCAN, 510 eV in HSE06, 510 eV in PBEsol and 570 eV in DD-r²SCAN. DD-r²SCAN is a dielectric-dependent global hybrid on r²SCAN, whose 23.6% of exact exchange is the inverse of r²SCAN's optical permittivity. Each relaxed cell was searched for lower electronic states. A strained one starts from the unstrained structure and magnetic order, so another form may come lower under strain. Dipoles come from the stress less the perfect supercell's, averaged over the defect's own symmetry. Charged formation energies have Kumagai and Oba's correction, with r²SCAN's static permittivity and its slope in the strain. Their dipoles take the band edge's own slope, in place of the program's estimated offset. A barrier is a plain difference of energies.", "known_error": "This kind missed its check against measurements. The main methods missed five measured migration volumes, all small, by 93% of their mean size on average. Only one was in a host with a gap, germanium, where r²SCAN has the right sign but over twice the size. No saddle's anisotropy was checked. A migration volume can depend on the supercell's size, mostly in oxides and Ge. In r²SCAN a larger supercell changed 13 of 77 migration volumes by over 10% and 0.5 Å³, with a median of 19% among those. Ten of them were among the 32 in oxides, and two among the five in Ge.", "definitions": "Strain and stress are positive in tension. The conventional cell's a lies along x and its b in the plane of x and y, and tensors are listed as xx, yy, zz, yz, xz and xy. The elastic dipole is minus the formation energy's slope in the strain, with the atoms' chemical potentials fixed. The relaxation volume is that energy's slope in the pressure, where 1 Å³ is 6.24 meV/GPa. It's the crystal's change of volume at a fixed number of sites. An atom's listed neighbours are only its nearest, and may leave out bonds that are over about a tenth longer. So these volumes and the series leave out the new site that a vacancy's atom may take elsewhere, which its formation volume and enthalpy would include. A charged defect's values depend on where its electrons go, and have the Fermi level tied to the valence band's top unless they name the conduction band. Where a strain splits either edge, dipoles and slopes take its mean. The barrier is the saddle's energy over the lowest form's, which needn't lie beside it, and leaves out the defect's formation. The migration dipole is the saddle's less the mean over the lowest form's orientations, and a positive migration volume means that pressure raises the barrier. Under biaxial strain the crystal is a film on the named plane with a free face, and under uniaxial stress a bar along the named direction with free sides, both by linear elasticity. Slopes are for the printed orientation under each equivalent plane or direction. The series takes at each sign the one that lowers the energy most, as if the defect could turn, and does so for the form and the saddle separately, so it gives the easiest copy of this hop, which needn't be enough for long-range travel. The barrier's slopes hold only while a strain splits the lowest form's orientations by less than kT.", "notes": ["The guest and the vacancy have formal charges of one sign, so the pair may not stay together.", "Another saddle on the path lay within 0.15 eV of this one, and could become the highest under strain.", "At the charge +2: In the search this pair lay above its separated parts at every Fermi level, so it isn't bound, and would last only while they can't move.", "This charge needn't be the stable one at a given Fermi level.", "Without strain, one such path runs only within one plane, or any equivalent one, and the search found none as low that spreads further.", "In r²SCAN the program doubted the state or energy of the saddle (replaced_spins).", "PBEsol has no value for the saddle, since its spin was shared out differently.", "In r²SCAN the search for lower electronic states lowered the saddle by 0.10 eV, and the values are for that lower state."], "host_crystal": {"space_group": "P6_3mc", "a_b_c_Å": {"r²SCAN": [3.107, 3.107, 4.979], "HSE06": [3.105, 3.105, 4.968], "PBEsol": [3.113, 3.113, 4.982], "DD-r²SCAN": [3.094, 3.094, 4.951]}, "volume_per_atom_Å3": {"r²SCAN": 10.41, "HSE06": 10.37, "PBEsol": 10.45, "DD-r²SCAN": 10.26}, "bulk_modulus_GPa": {"r²SCAN": 210, "HSE06": 212, "PBEsol": 200, "DD-r²SCAN": 220}, "elastic_constants_in_r²SCAN_GPa": {"C11": 407, "C12": 137, "C13": 105, "C33": 383, "C44": 123, "C66": 135}, "band_gap_eV": {"r²SCAN": 4.91, "HSE06": 5.62, "PBEsol": 4.11, "DD-r²SCAN": 6.79}, "gap_under_pressure_meV_per_GPa": {"r²SCAN": 42.1, "HSE06": 43.7, "PBEsol": 41.2, "DD-r²SCAN": 43.8}}, "lowest_form": {"charge": 2, "net_spin_μB": 0, "structure_in_r²SCAN": {"point_group_within_0.1_Å": "m", "in_words": "One O has 4 Al at 1.95 to 1.97 Å, and lies on a site of N, which in the perfect crystal has 4 neighbours at a mean 1.89 Å. A site of N, which in the perfect crystal has 4 neighbours at a mean 1.89 Å, is empty, with 4 Al at 1.92 to 2.01 Å from its middle.", "nearest_atoms_Å": ["O 1.55 -0.90 1.23", "Al -1.56 -0.93 -0.65", "Al 0.03 1.82 -0.65", "Al -0.05 -1.82 1.86", "Al -3.16 1.82 -0.63", "Al 1.56 0.95 1.86", "Al 1.56 -0.90 -0.73", "Al 3.16 -1.82 1.86", "Al -1.55 0.90 -3.25"]}, "elastic_dipole_eV": {"r²SCAN": [-7.2, -7.3, 9.9, 0.0, -0.1, -0.1], "HSE06": [-7.6, -7.7, 9.3, 0.0, -0.1, -0.1], "PBEsol": [-7.1, -7.2, 9.8, 0.0, -0.1, -0.1], "DD-r²SCAN": [-7.8, -7.9, 9.4, 0.0, -0.1, -0.1]}, "relaxation_volume_Å3": {"r²SCAN": -0.6, "HSE06": -0.9, "PBEsol": -0.6, "DD-r²SCAN": -1.0}, "relaxation_volume_with_the_Fermi_level_at_the_conduction_band_Å3": {"r²SCAN": 12.9, "HSE06": 13.0, "PBEsol": 12.6, "DD-r²SCAN": 13.1}}, "saddle": {"charge": 2, "net_spin_μB": 0, "structure_in_r²SCAN": {"point_group_within_0.1_Å": "1", "in_words": "One O has 4 Al at 1.90 to 1.94 Å, and lies 0.17 Å from a site of N, which in the perfect crystal has 4 neighbours at a mean 1.89 Å. One N lies between the sites, with 1 Al at 1.78 Å and 2 Al at 2.06 to 2.08 Å. A site of N, which in the perfect crystal has 4 neighbours at a mean 1.89 Å, is empty, with 4 Al at 1.87 to 2.03 Å from its middle. A site of N, which in the perfect crystal has 4 neighbours at a mean 1.89 Å, is empty, with 4 Al at 1.86 to 2.05 Å from its middle. The largest moments, in μB, are -0.21 on Al and 0.21 on Al.", "nearest_atoms_Å": ["O -0.72 -0.41 -1.88", "N 0.44 0.24 0.36", "Al -0.76 -0.50 1.44", "Al -0.53 1.35 -1.10", "Al 0.90 -1.13 -1.11", "Al -0.66 -0.38 -3.78", "Al -2.27 -1.31 -1.18", "Al 2.46 -0.22 1.30", "Al 1.03 2.25 1.30", "Al -2.29 2.40 1.38", "Al 0.92 -3.19 1.38"]}, "Bader_charges_and_volumes_in_r²SCAN": "O -1.79 e and 14.2 Å³; N -2.71 e and 19.5 Å³", "elastic_dipole_eV": {"r²SCAN": [-0.7, -6.7, 11.8, -1.7, -2.2, 7.0], "HSE06": [-1.2, -7.3, 11.4, -1.6, -2.2, 6.9], "DD-r²SCAN": [-0.5, -8.3, 11.5, -1.5, -2.5, 6.7]}, "relaxation_volume_Å3": {"r²SCAN": 1.6, "HSE06": 1.2, "DD-r²SCAN": 1.2}, "relaxation_volume_with_the_Fermi_level_at_the_conduction_band_Å3": {"r²SCAN": 15.1, "HSE06": 15.2, "DD-r²SCAN": 15.2}}, "hop": {"largest_moves_between_its_ends": "N by (-1.5, 2.6, 0.0) Å", "barrier_eV": {"r²SCAN": 4.42, "HSE06": 4.52, "DD-r²SCAN": 4.63}, "migration_dipole_eV": {"r²SCAN": [6.5, 0.5, 1.9, -1.7, -2.2, 7.0], "HSE06": [6.4, 0.4, 2.0, -1.6, -2.2, 6.9], "DD-r²SCAN": [7.4, -0.4, 2.1, -1.5, -2.5, 6.7]}, "migration_volume_Å3": {"r²SCAN": 2.2, "HSE06": 2.2, "DD-r²SCAN": 2.2}, "slopes_of_the_barrier": {"meV_per_%_of_biaxial_strain": {"(0 0 1)": {"r²SCAN": -59, "HSE06": -56, "DD-r²SCAN": -58}}, "meV_per_%_of_strain_under_uniaxial_stress": {"[1 0 0]": {"r²SCAN": -60, "HSE06": -59, "DD-r²SCAN": -71}, "[1 1 0]": {"r²SCAN": -80, "HSE06": -77, "DD-r²SCAN": -71}, "[0 1 0]": {"r²SCAN": 76, "HSE06": 76, "DD-r²SCAN": 80}}}, "classical_rates_with_an_assumed_prefactor_of_1e13_per_s": {"at_400_°C": {"log10_of_hops_per_s": {"r²SCAN": -20.1, "HSE06": -20.9, "DD-r²SCAN": -21.7}, "factor_at_1_GPa_of_pressure": {"r²SCAN": 0.79, "HSE06": 0.79, "DD-r²SCAN": 0.79}, "range_of_the_methods_in_decades": 1.6}, "at_1000_°C": {"log10_of_hops_per_s": {"r²SCAN": -4.5, "HSE06": -4.9, "DD-r²SCAN": -5.3}, "factor_at_1_GPa_of_pressure": {"r²SCAN": 0.88, "HSE06": 0.88, "DD-r²SCAN": 0.88}, "range_of_the_methods_in_decades": 0.8}}}, "agreement_of_the_methods": "Each of the defect's volumes and slopes has 3 to 4 methods. Of the 9 that aren't close to zero, they agree on every sign, and their range is a median 5% of the largest size.", "series_in_r²SCAN": {"hydrostatic_pressure": {"volume_change_%": [-1.5, 0.0, 1.5], "pressure_GPa": [3.24, 0.0, -3.05], "lowest_form": {"mean_distance_from_O_to_its_4_nearest_Al_Å": [1.944, 1.956, 1.968], "mean_distance_from_an_empty_site_of_N_to_its_neighbours_Å": [1.929, 1.949, 1.969]}, "saddle": {"mean_distance_from_O_to_its_4_nearest_Al_Å": [1.914, 1.924, 1.933], "mean_distance_from_an_empty_site_of_N_to_its_neighbours_less_any_that_has_left_its_site_Å": [1.942, 1.958, 1.975]}, "barrier_eV": [4.463, 4.42, 4.376]}, "biaxial_strain_on_(0 0 1)": {"strain_%": [-2.0, -1.0, 0.0, 1.0, 2.0], "stress_GPa": [-10.58, -5.08, 0.0, 4.68, 8.97], "volume_change_per_unit_strain": 1.45, "lowest_form": {"mean_distance_from_O_to_its_4_nearest_Al_Å": [1.933, 1.944, 1.956, 1.968, 1.98], "mean_distance_from_an_empty_site_of_N_to_its_neighbours_Å": [1.913, 1.93, 1.949, 1.968, 1.988]}, "saddle": {"mean_distance_from_O_to_its_4_nearest_Al_Å": [1.903, 1.913, 1.924, 1.934, 1.945], "mean_distance_from_an_empty_site_of_N_to_its_neighbours_less_any_that_has_left_its_site_Å": [1.929, 1.943, 1.958, 1.974, 1.99]}, "barrier_eV": [4.524, 4.476, 4.42, 4.358, 4.292]}, "uniaxial_stress_along_[1 0 0]_unless_another_is_named": {"strain_%": [-1.0, 0.0, 1.0], "stress_GPa": [-3.56, 0.0, 3.39], "volume_change_per_unit_strain": 0.52, "lowest_form": {"direction": ["[1 1 0]", null, "[1 0 0]"], "mean_distance_from_O_to_its_4_nearest_Al_Å": [1.952, 1.956, 1.96], "mean_distance_from_an_empty_site_of_N_to_its_neighbours_Å": [1.942, 1.949, 1.956]}, "saddle": {"direction": ["[0 1 0]", null, "[1 1 0]"], "mean_distance_from_O_to_its_4_nearest_Al_Å": [1.922, 1.924, 1.928], "mean_distance_from_an_empty_site_of_N_to_its_neighbours_less_any_that_has_left_its_site_Å": [1.953, 1.958, 1.967]}, "barrier_eV": [4.345, 4.42, 4.33]}}, "run_times": ["r²SCAN relaxation and search for lower states of the perfect supercell, in the DFT code (160 atoms): 79 s on 8 vCPUs (AMD EPYC).", "r²SCAN relaxation and search for lower states, in the DFT code (159 atoms): 125 s on 8 vCPUs (Intel Xeon).", "r²SCAN relaxations and searches for lower states under strain of the perfect supercell, in the DFT code, 5 runs (160 atoms): 119 to 241 s each on 8 vCPUs (AMD EPYC).", "r²SCAN relaxations and searches for lower states under strain, in the DFT code (159 atoms): 1,091 s on 8 vCPUs (Intel Xeon).", "r²SCAN saddle search and search for lower states, in the DFT code (159 atoms): 4,531 s on 8 vCPUs (Intel Xeon).", "r²SCAN saddle searches and searches for lower states under strain, in the DFT code (159 atoms): 1,101 s on 8 vCPUs (AMD EPYC).", "HSE06 relaxation and search for lower states of the perfect supercell, in the DFT code (160 atoms): 27 s on one H200.", "HSE06 relaxation and search for lower states, in the DFT code (159 atoms): 23 s on one H200.", "HSE06 saddle search and search for lower states, in the DFT code (159 atoms): 24 s on one H200.", "PBEsol relaxation and search for lower states of the perfect supercell, in the DFT code (160 atoms): 36 s on 8 vCPUs (AMD EPYC).", "PBEsol relaxation and search for lower states, in the DFT code (159 atoms): 47 s on 8 vCPUs (AMD EPYC).", "PBEsol saddle search and search for lower states, in the DFT code (159 atoms): 859 s on 8 vCPUs (Intel Xeon).", "DD-r²SCAN relaxation and search for lower states of the perfect supercell, in the DFT code (160 atoms): 27 s on one H200.", "DD-r²SCAN relaxation and search for lower states, in the DFT code (159 atoms): 28 s on one H200.", "DD-r²SCAN saddle search and search for lower states, in the DFT code (159 atoms): 43 s on one H200."]}